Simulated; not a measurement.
{"formula": "LaBiO3", "space_group": "P2_1/m", "property": "relaxed structure and formation energy", "method": {"name": "r²SCAN", "program": "dft", "known_error": "On oxides and halides in our tests, it missed measured formation enthalpies by 0.07 eV per atom and volumes by 1% on average. Its competing phases and elements may have used any of our builds. Put on one zero, their energies agreed within 0.13 meV per atom in nine of ten, but about one magnetic run in fifty ended in another state."}, "notes": ["A learned potential took the relaxation's first steps, and DFT finished it. No distortion of lower symmetry was looked for, except any that an order of spins or orbitals brings, so the crystal may be unstable against one.", "The values with spin–orbit coupling rest on a further run, with no atom moved. All the others leave it out. In our tests on four compounds of Pb, formation energies lay 0.12 eV per atom below measured enthalpies on average without the coupling, and 0.03 below with it.", "The hull is built from a list of measured and predicted phases of these elements, in the same method. Most of those were relaxed by a learned potential and then loosely by DFT, which in a few left the potential's cell as it was.", "Without spin–orbit coupling, which lowers free atoms of Tl, Pb, Bi and Po, the cohesive energy is too high.", "A label such as O1 counts that element's sites, in the structure's order.", "The formation energy is relative to double hcp La, rhombohedral Bi and O₂ molecules.", "With spin–orbit coupling a gap in r²SCAN is usually too narrow, so it needn't be nearer the real one than the gap without."], "structure": {"cell": {"a": 3.901, "b": 6.038, "c": 7.338, "beta": 97.25}, "sites": [["La", "2e", 0.1974, 0.25, 0.3704], ["Bi", "2e", 0.5435, 0.25, 0.8501], ["O", "2e", 0.2163, 0.25, 0.0473], ["O", "4f", 0.2884, 0.0096, 0.6563]], "relaxed_in": "r²SCAN", "before_relaxation": {"source": "a guess, made by putting other elements into another crystal's structure, and relaxing or resizing it with learned potentials", "space_group": "P2_1/m", "cell": {"a": 3.897, "b": 5.909, "c": 7.47, "beta": 99.91}, "sites": [["La", "2e", 0.1778, 0.25, 0.3636], ["Bi", "2e", 0.5332, 0.25, 0.8571], ["O", "2e", 0.1807, 0.25, 0.0394], ["O", "4f", 0.3009, 0.0086, 0.6517]]}}, "values": {"formation_energy_eV_per_atom": -2.459, "energy_above_hull_meV_per_atom": 79, "cohesive_energy_eV_per_atom": 5.41, "band_gap_eV": 3.27, "gap_is_direct": false, "least_direct_gap_eV": 3.49, "density_g_per_cm3": 7.67, "volume_Å3_per_atom": 17.15, "magnetic_order": "none", "formation_energy_with_spin_orbit_eV_per_atom": -2.383, "band_gap_with_spin_orbit_eV": 3.07, "least_direct_gap_with_spin_orbit_eV": 3.26, "dimensions_of_bonding": 3, "is_polar": false, "nearest_neighbours_Å": {"Bi–O": 2.05, "La–O": 2.38}, "neighbours": {"La": "7 O at 2.38 to 2.57 Å", "Bi": "4 O (1 at 2.05, 2 at 2.18 and 1 at 2.83 Å) [BiO₃ trigonal pyramid; 2 more O at 3.22 Å]", "O1": "2 Bi at 2.05 and 2.83 Å and 1 La at 2.38 Å", "O2": "1 Bi at 2.18 Å and 3 La (1 at 2.45, 1 at 2.54 and 1 at 2.57 Å)"}, "shortest_distances_of_other_pairs_Å": {"La–Bi": 3.61, "Bi–Bi": 3.78, "La–La": 3.9}, "lowest_mixture_of_other_formulas": [{"formula": "La3Bi5O12", "space_group": "I-43m", "share_of_atoms": 0.8, "formation_energy_eV_per_atom": -2.251, "structure_is_by_analogy": true}, {"formula": "La2O3", "space_group": "P-3m1", "share_of_atoms": 0.2, "formation_energy_eV_per_atom": -3.683, "structure_is_from": "the Materials Project"}], "energy_above_that_mixture_meV_per_atom": 79}, "notes_on_the_results": {"notes": ["Through its 7 O, La shares edges with 6 La and 1 Bi, and corners with 6 Bi. Through its 4 O, Bi shares an edge with 1 La, and corners with 6 La and 2 Bi (Bi–O–Bi 105°).", "Another structure of this formula, one from the Materials Project in space group R3c, lies 5 meV per atom above the crystal, which counts as a tie, and has nearly the same volume.", "No moments survive from a start with parallel spins.", "The band gap is indirect, from a point near k = (0.5, 0.2, −0.5) to the zone-boundary point k = (0, 0, 0.5). The least direct gap lies at a point near k = (0.5, 0.4, −0.42). Here k is in the reciprocal axes of the conventional cell.", "Without spin–orbit coupling, a wide gap in r²SCAN of an oxide of Bi is typically within about 10% of the measured edge of absorption."]}, "run_times": {"relaxation_and_ground_state": ["The learned potential PET-MAD, first guess at the structure, which DFT may not use (10 atoms): 11 s on 4 vCPUs (Intel Xeon).", "r²SCAN single point, 3 runs (10 atoms): from 7 s (32 k-points) to 19 s (224 k-points) on 4 vCPUs (AMD EPYC), summing to 38 s.", "r²SCAN relaxation (10 atoms, 60 k-points, 6 steps): 12 s on 4 vCPUs (Intel Xeon).", "r²SCAN single point with band energies (10 atoms, 60 k-points, bands at 125 k-points): 7 s on 16 vCPUs (AMD EPYC).", "r²SCAN single point with band energies (10 atoms, 60 k-points, bands at 23 k-points): 10 s on 4 vCPUs (AMD EPYC).", "r²SCAN+SOC single point with band energies, 2 runs (10 atoms, 32 k-points): 9 s (bands at 14 k-points) and 11 s (with a search for the band edges over many further k-points) on 16 vCPUs (AMD EPYC).", "Together these used 12 vCPU-minutes."]}}